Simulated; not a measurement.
{"formula": "KLiThSe3", "space_group": "Cmcm", "property": "lattice thermal conductivity", "of": {"temperature_K": 300}, "method": {"name": "the phonons' Boltzmann equation with three-phonon, four-phonon and isotope scattering, and wave-like tunnelling between branches, on forces from r²SCAN+rVV10", "program": "The DFT code, phono3py 4.13 and FourPhonon 1.3, with our own scripts for the force constants", "known_error": "In our test of r²SCAN near 300 K on 44 crystals that are bonded in three dimensions, it lay typically 13% above single crystals' measured values and 50% above polycrystals', and one in ten was off by a factor of 2."}, "notes": ["The crystal is taken as perfectly ordered, and any mixing of its elements on one kind of site, as in a solid solution, would usually lower the conductivity, and greatly if their masses differ widely.", "The conductivity is a mean over directions, for the perfect lattice as it is at 0 K, whether or not that survives to this temperature.", "The force constants were fitted to the forces in 118 randomly displaced supercells, with Born charges found by perturbation theory with r²SCAN.", "The strongest bonds set the cubic forces' share, which says little of a loosely held atom.", "The carriers' medians are weighted by the heat that each mode carries, and that of the free path needn't be the product of the other two. These medians follow whichever modes still carry the heat, so more scattering can raise them.", "The carriers' speed along a direction is only its part that way, and the figures that name no direction are of the mean.", "Branches are counted from the lowest at each wavevector.", "The phonons' mesh has 750 wavevectors, and a listed mode's share of the heat is that of all its equivalent wavevectors together. The modes nearest Γ also stand for the longer waves that the mesh misses, so their shares, and those of the lowest frequencies, depend on the mesh. The four-phonon rates are sampled at random, so the lifetime and share of a mode that is scattered mostly that way can be far off.", "Tunnelling between branches is in the conductivity, and is left out of the shares of the heat and of the medians.", "An element's sites are numbered in the order in which the structure lists them.", "Wavevectors q are in the reciprocal axes of the conventional cell. After ≡ comes the shortest equivalent one.", "The vibrations are calculated without spin–orbit coupling, which can shift them with such heavy atoms.", "The remaining notes are on the crystal's structure and ground state.", "The gap in r²SCAN+rVV10 is typically 20 to 30% too narrow, by our tests."], "caution": "Some of these results are doubtful; see the notes after them.", "values": {"conductivity_W_per_m_K": 1.6, "conductivity_by_axis_W_per_m_K": {"a": 2.6, "b": 0.46, "c": 1.7}, "isotopically_pure_conductivity_W_per_m_K": 1.6, "conductivity_in_100_nm_grains_W_per_m_K": 1.2, "conductivity_by_axis_within_one_100_nm_grain_W_per_m_K": {"a": 2.0, "b": 0.38, "c": 1.3}, "frequency_below_which_heat_is_carried_in_100_nm_grains_cm-1": {"50%": 46, "90%": 148}, "percent_of_heat_by_the_lowest_three_branches_in_100_nm_grains": 45, "lattice_thermal_diffusivity_mm2_per_s": 1.1, "isochoric_heat_capacity_MJ_per_m3_K": 1.39, "heat_carriers": {"median_free_path_nm": 18, "median_speed_km_per_s": 1.8, "median_lifetime_ps": 8.6, "percent_of_heat_capacity_that_carries_half_the_heat": 1.4}, "heat_carriers_along_the_best_direction": {"median_speed_km_per_s": 1.7, "median_lifetime_ps": 8.8, "percent_of_heat_capacity_that_carries_half_the_heat": 0.93}, "heat_carriers_along_the_worst_direction": {"median_speed_km_per_s": 1.0, "median_lifetime_ps": 11, "percent_of_heat_capacity_that_carries_half_the_heat": 0.32}, "frequency_below_which_heat_is_carried_cm-1": {"50%": 40, "90%": 126}, "percent_of_heat_by_frequency_cm-1": {"0 to 20": 14, "20 to 40": 35, "40 to 60": 24, "60 to 80": 8, "80 to 100": 4, "100 to 120": 5, "120 to 140": 2, "140 to 160": 4, "over 160": 5}, "percent_of_heat_by_branch": {"1": 12, "2": 21, "3": 21, "4": 11, "5": 11, "6": 2, "7 to 36": 23}, "modes_that_carry_the_most_heat": [{"branch": 2, "at": "q = (1/15, 0, 1/5)", "equivalent_wavevectors": 4, "frequency_cm-1": 20, "speed_km_per_s": 2.5, "lifetime_ps": 76, "percent_of_heat": 3.5}, {"branch": 3, "at": "q = (1/15, 0, 0)", "equivalent_wavevectors": 2, "frequency_cm-1": 20, "speed_km_per_s": 3.9, "lifetime_ps": 52, "percent_of_heat": 3.2}, {"branch": 2, "at": "q = (1/15, 0, 0)", "equivalent_wavevectors": 2, "frequency_cm-1": 12, "speed_km_per_s": 2.2, "lifetime_ps": 100, "percent_of_heat": 2.1}, {"branch": 2, "at": "q = (1/15, 1/5, 1/5)", "equivalent_wavevectors": 8, "frequency_cm-1": 22, "speed_km_per_s": 2.3, "lifetime_ps": 28, "percent_of_heat": 1.9}, {"branch": 2, "at": "q = (0, 0, 1/5)", "equivalent_wavevectors": 2, "frequency_cm-1": 14, "speed_km_per_s": 2.2, "lifetime_ps": 81, "percent_of_heat": 1.9}, {"branch": 3, "at": "q = (0, 0, 1/5)", "equivalent_wavevectors": 2, "frequency_cm-1": 25, "speed_km_per_s": 3.8, "lifetime_ps": 23, "percent_of_heat": 1.7}, {"branch": 2, "at": "q = (1/15, 1/5, 0)", "equivalent_wavevectors": 4, "frequency_cm-1": 13, "speed_km_per_s": 2.1, "lifetime_ps": 52, "percent_of_heat": 1.6}, {"branch": 3, "at": "q = (1/15, 0, 1/5)", "equivalent_wavevectors": 4, "frequency_cm-1": 30, "speed_km_per_s": 3.6, "lifetime_ps": 15, "percent_of_heat": 1.4}], "heat_capacity_weighted_anharmonic_linewidth_percent_of_frequency": 3.3, "cubic_forces_at_classical_thermal_displacements_percent_of_harmonic": 22, "four_phonon_percent_of_heat_carrying_phonons_scattering": 16, "tunnelling_percent_of_conductivity": 6}, "structure": {"cell": {"a": 4.311, "b": 14.001, "c": 11.159}, "sites": [["K", "4c", 0, 0.2569, 0.25], ["Li", "4c", 0, 0.5355, 0.25], ["Th", "4a", 0, 0, 0], ["Se", "4c", 0, 0.9372, 0.25], ["Se", "8f", 0, 0.3687, 0.5595]], "relaxed_in": "r²SCAN+rVV10", "starting_structure": "a calculated one from the Open Quantum Materials Database"}, "ground_state": {"method": "r²SCAN+rVV10", "program": "dft", "energy_above_hull_meV_per_atom": 2, "magnetic_order": "none"}, "notes_on_the_results": {"notes": ["The conductivity would be 22% higher without four-phonon scattering, and 2% lower in the relaxation-time approximation.", "Our own correction for the longest sound waves, which phono3py's mesh samples poorly, gives 10% of the conductivity.", "The grains' walls are taken to scatter every phonon. The conductivity in grains includes 0.10 W/(m K) of tunnelling, which was calculated again with the walls' scattering added to the modes' widths. The values by axis within one grain include tunnelling.", "Tunnelling isn't calculated again for the mean values without four-phonon scattering and with one isotope of each element, but is held at 0.10 W/(m K).", "By the fitted force constants, the lowest optical mode at Γ is 38 cm⁻¹, moving the atoms mostly along b, with 57% of its kinetic energy on Th and 36% on Se (33% on Se2); and the lowest mode of the waves that double the cell, at the zone-boundary point q = (1, 0, 0) ≡ (0, 1, 0), is 5 cm⁻¹, with 43% of its kinetic energy on Se (37% on Se2), 42% on Th and 14% on K. Under 40 cm⁻¹ the fit can be off by tens of cm⁻¹, and can hide a weak instability. A mode can be low because its atoms are heavy, so these shares needn't show which atom is held most loosely.", "In its harmonic spectrum, by frozen waves, a mode at Γ or on the zone's boundary is too soft, beside the calculation's noise, to be sure of its frequency or that it's real."]}, "run_times": {"this_property": ["Drawing of randomly displaced supercells: 2 s on 4 vCPUs (AMD EPYC).", "r²SCAN+rVV10 single point, 122 runs: from 7 s (36 atoms, 2×2×2 k-mesh) to 2.5 min (60 atoms, 16 k-points) on 16 vCPUs, summing to 48 min.", "r²SCAN DFPT permittivity and Born charges with their ground state (12 atoms, 81 k-points, further k-points of its own for the field's response): 20 s on 16 vCPUs (AMD EPYC).", "phono3py and FourPhonon, phonon Boltzmann transport with three-phonon scattering and randomly sampled four-phonon processes, after a fit of force constants to given forces (12 atoms, 750 three-phonon q-points): 4.3 min on 16 vCPUs (AMD EPYC).", "Together these used 14 vCPU-hours."]}}